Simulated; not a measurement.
{"formula": "Sc2AgIn", "space_group": "P4/mmm", "property": "relaxed structure and formation energy", "method": {"name": "r²SCAN", "program": "dft", "known_error": "On alloys and other crystals with few anions or none in our tests, it missed measured formation enthalpies by 0.05 eV per atom and volumes by 1.5% on average. Its competing phases and elements may have used any of our builds. Put on one zero, their energies agreed within 0.13 meV per atom in nine of ten, but about one magnetic run in fifty ended in another state."}, "notes": ["A learned potential took the relaxation's first steps, and DFT finished it. No distortion of lower symmetry was looked for, except any that an order of spins or orbitals brings, so the crystal may be unstable against one.", "The hull is built from a list of measured and predicted phases of these elements, in the same method. Most of those were relaxed by a learned potential and then loosely by DFT, which in a few left the potential's cell as it was.", "In our tests the cohesive energies of 22 transition metals missed by 0.4 eV per atom on average, and a compound carries its elements' errors in proportion.", "The states at the Fermi level are averaged over about 0.1 eV.", "The formation energy is relative to hcp Sc (ferromagnetic in r²SCAN, unlike the real metal; the moments lower that metal by about 40 meV per Sc atom), fcc Ag and tetragonal In."], "values": {"formation_energy_eV_per_atom": -0.405, "energy_above_hull_meV_per_atom": 22, "cohesive_energy_eV_per_atom": 3.74, "band_gap_eV": 0.0, "states_at_fermi_level_per_eV_per_atom": 0.77, "unenhanced_sommerfeld_coefficient_mJ_per_K2_per_mol_of_atoms": 1.82, "density_g_per_cm3": 6.1, "volume_Å3_per_atom": 21.28, "magnetic_order": "none", "dimensions_of_bonding": 3, "is_polar": false, "nearest_neighbours_Å": {"Sc–Ag": 3.02, "Sc–In": 3.02}, "neighbours": {"Sc": "4 Ag at 3.02 Å, 4 In at 3.02 Å and 6 Sc (4 at 3.48 and 2 at 3.51 Å)", "Ag": "8 Sc at 3.02 Å, 4 In at 3.48 Å and 2 Ag at 3.51 Å", "In": "8 Sc at 3.02 Å, 4 Ag at 3.48 Å and 2 In at 3.51 Å"}, "lowest_mixture_of_other_formulas": [{"formula": "ScAg2", "space_group": "I4/mmm", "share_of_atoms": 0.375, "formation_energy_eV_per_atom": -0.292, "structure_is_from": "the Materials Project"}, {"formula": "Sc2In", "space_group": "P6_3/mmc", "share_of_atoms": 0.375, "formation_energy_eV_per_atom": -0.477, "structure_is_from": "the Materials Project"}, {"formula": "ScIn", "space_group": "P4/mmm", "share_of_atoms": 0.25, "formation_energy_eV_per_atom": -0.556, "structure_is_from": "the Materials Project"}], "energy_above_that_mixture_meV_per_atom": 22}, "structure": {"cell": {"a": 4.924, "c": 3.51}, "sites": [["Sc", "2e", 0, 0.5, 0.5], ["Ag", "1a", 0, 0, 0], ["In", "1c", 0.5, 0.5, 0]], "relaxed_in": "r²SCAN", "before_relaxation": {"source": "a calculated one from the Open Quantum Materials Database", "space_group": "P4/mmm", "cell": {"a": 4.95, "c": 3.502}, "sites": [["Sc", "2e", 0, 0.5, 0.5], ["Ag", "1a", 0, 0, 0], ["In", "1c", 0.5, 0.5, 0]]}}, "notes_on_the_results": {"notes": ["Another structure of this formula, one from the Materials Project in space group Fm-3m, lies 21 meV per atom below the crystal. That structure has a formation energy of −0.426 eV per atom and 21.2 Å³ per atom, and is listed with 4 atoms in its primitive cell. On its own mesh of k-points, that structure's gap is zero in r²SCAN.", "No lower state came from starting with parallel or opposed spins."]}, "run_times": {"relaxation_and_ground_state": ["The learned potential PET-MAD, first guess at the structure, which DFT may not use (4 atoms): 10 s on 4 vCPUs (AMD EPYC).", "r²SCAN single point, 17 runs: from 5 s (4 atoms, 350 k-points, spin-polarised, light settings) to 43 s (8 atoms, 180 k-points, spin-polarised, light settings) on 4 vCPUs, summing to 4.0 min.", "r²SCAN relaxation (4 atoms, 432 k-points, 6 steps): 22 s on 4 vCPUs (Intel Xeon).", "r²SCAN relaxation (4 atoms, 2,400 k-points, 5 steps): 14 s on 16 vCPUs (Intel Xeon).", "r²SCAN single point with band energies (4 atoms, 504 k-points, bands at 249 k-points): 11 s on 4 vCPUs (Intel Xeon).", "Together these used 23 vCPU-minutes."]}}